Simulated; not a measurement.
{"series": "CF2CCHC(CF2)OH*, on the clean faces of conductors", "what_changes": "the face", "about": "These values are gathered from the members' own records, and the series may have further members that aren't given here. A pair of members is compared in the methods that have both. The methods disagree on it if two put it in opposite orders, each by more than any stated margin, and it's otherwise too close to tell if one is within that margin. Signs are counted likewise. A percentage is null where the mean size is within the margin. Agreement between methods doesn't show that they're right.", "quantities": [{"quantity": "the energy of CF2CCHC(CF2)OH(g) → CF2CCHC(CF2)OH*, in eV", "methods_and_checks": ["Plane-wave PAW DFT. rev-vdW-DF2 made the structures and vibrations, from starts that learned potentials proposed, and r²SCAN+rVV10, optB88-vdW and RPBE are single points on those structures. optB88-vdW is close kin to rev-vdW-DF2, so their agreement shows little, and RPBE has no dispersion, so it binds large fragments too weakly. A star marks what is adsorbed. Each fragment is alone in its cell on a clean face, where a film that grows is crowded and rough. Energies are electronic, with no zero-point energy unless they say so. Against 9 binding energies of H, O and small molecules on Ru, Rh and Ir, derived from measurements, the mean absolute error was 0.33 eV (29% of the mean size) in rev-vdW-DF2, 0.49 (43%) in r²SCAN+rVV10, 0.33 (29%) in optB88-vdW and 0.29 (25%) in RPBE. In rev-vdW-DF2, all of them were too strong. RPBE's error is mostly that of NH₃ and two alkanes, which it binds too weakly or not at all. In rev-vdW-DF2, 7 differences between them of over 0.2 eV (0.61 on average) were 25% off, and 100% had the right sign. So rev-vdW-DF2 missed our pass mark (0.2 eV and 25%, with differences under 50% off and 85% right in sign). Trends between faces are barely tested. No measured case had a halogen, a precursor or a large ligand, or was on Mo or a compound."], "members": [{"member": "θ-CuAl₂(001)", "note": "In DFT 1 of its 4 starts didn't stay whole, and the lowest of those became CF2CCHC(CF)OH* + F*, so this minimum may be a high and short-lived one, whose energy is no guide to how strongly the face binds it.", "rev-vdW-DF2": -3.28, "r²SCAN+rVV10": -3.4, "optB88-vdW": -3.47, "RPBE": -1.92}, {"member": "θ-CuAl₂(101)", "rev-vdW-DF2": -2.3, "r²SCAN+rVV10": -2.72, "optB88-vdW": -2.44, "RPBE": -0.92}], "agreement": {"margin": 0.05, "all methods but RPBE": {"on_each_member's_sign": {"agree": 2, "disagree": 0}, "on_each_pair's_order": {"agree": 1, "disagree": 0}}, "all methods": {"on_each_member's_sign": {"agree": 2, "disagree": 0}, "on_each_pair's_order": {"agree": 1, "disagree": 0}}, "r²SCAN+rVV10 against rev-vdW-DF2": {"on_each_member's_sign": {"agree": 2, "disagree": 0}, "on_each_pair's_order": {"agree": 1, "disagree": 0}, "mean_difference": -0.27, "mean_absolute_difference_as_percent_of_the_mean_size": 9.7, "mean_absolute_difference_in_changes_between_members_as_percent_of_their_mean_size": 30.6}, "optB88-vdW against rev-vdW-DF2": {"on_each_member's_sign": {"agree": 2, "disagree": 0}, "on_each_pair's_order": {"agree": 1, "disagree": 0}, "mean_difference": -0.165, "mean_absolute_difference_as_percent_of_the_mean_size": 5.9, "mean_absolute_difference_in_changes_between_members_as_percent_of_their_mean_size": 5.1}, "RPBE against rev-vdW-DF2": {"on_each_member's_sign": {"agree": 2, "disagree": 0}, "on_each_pair's_order": {"agree": 1, "disagree": 0}, "mean_difference": 1.37, "mean_absolute_difference_as_percent_of_the_mean_size": 49.1, "mean_absolute_difference_in_changes_between_members_as_percent_of_their_mean_size": 2.0}}}]}